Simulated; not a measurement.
{"subject": "Diffusion of one Mo adatom at an A step (with a square microfacet) of Cu(111)", "series": ["Adatoms at an A step (with a square microfacet) of Cu(111), in which the adatom changes", "Mo adatoms at an A step (with a square microfacet) of metals' close-packed faces, in which the substrate's metal changes"], "substrate": "The cell has Cu₈₀ and one adatom, in 10.07 × 10.38 Å at 90°, and is 23.7 Å high. It was cut from the fcc crystal (a = 3.561 Å in r²SCAN+rVV10), with close-packed rows along x, and its lowest 40 atoms are held. The slab is the vicinal (3 2 2) face, whose straight steps have no kinks and lie only four or five rows apart. The clean slab was relaxed in each semilocal method, also from one random shake, which found nothing lower by over 0.02 eV. No other reconstruction was tried, whatever the real face does.", "method": {"r²SCAN+rVV10": "Plane-wave PAW in the DFT code, with a cutoff of 450 eV (the middle of a smooth one), 3 × 3 k-points centred on Γ, Gaussian smearing of 0.15 eV extrapolated to zero, and a dipole correction. Spin is collinear, with a free moment. Each site and saddle is converged to 0.03 eV/Å on DFT's own forces, and each saddle's DFT curvature along its path is negative or nearly zero, unless a doubt says otherwise. Forces had an SCF tolerance of 1e-6 eV an atom, which is looser than the default. Each energy had the default, and the program's search for lower electronic states.", "PBEsol": "Converged in the same way at its own lattice constant (+0.1%), with a cutoff of 420 eV. Its points began at r²SCAN+rVV10's, and it had no search of its own for other sites or paths.", "RPBE": "Converged in the same way at its own lattice constant (+3.2%), with a cutoff of 420 eV. Its points began at r²SCAN+rVV10's, and it had no search of its own for other sites or paths.", "search": "The learned potential PET-MAD-S v1.6.0 and then PET-OMat-S v1.0.0, corrected to this case's 38 r²SCAN+rVV10 points, proposed the structures. From 18 unlike places it found 5 sites and traced 4 paths between sites, and 1 exchange with one surface atom, of which DFT followed the lowest if it came within about 0.6 eV of the hops. Every energy here is DFT's, but which sites a saddle joins, and the stability of each point in other directions, rest on that corrected potential.", "left_out": "The energies have no zero-point or thermal part, and no spin–orbit coupling. The cell is neutral, and the surface has no defects but those named."}, "known_errors": ["Against 5 measured barriers along steps, r²SCAN+rVV10's median error is 35% (0.27 eV), and against 10 measured Ehrlich–Schwoebel barriers it is 0.15 eV (120% of their mean size), with 0.68 eV the worst. PBEsol's are 39% and 136%, and RPBE's 30% and 98%. Always guessing the median measured value would err by 18% and 0.05 eV (44%), so both miss our marks. It was noticed afterwards that one measured descent probably counts from a trap at the step's brink. Counted so, r²SCAN+rVV10's median error falls to 0.10 eV (85%), which still misses. Real steps have kinks, at which descent can be easier. On flat faces, mostly of metals, r²SCAN+rVV10's barriers have a median error of 26% against 87 measurements, which misses our mark of 20%.", "Against 26 measured adsorption energies of metal atoms, nearly all on metals, r²SCAN+rVV10's median error is 26% (0.53 eV; always guessing the measured median gives 15%), and it binds too strongly in 21. That misses our mark of 10%.", "A harder search from other starts, begun on another potential, was made for 7 random cases of this sort (1 slower one had not ended, and may do worse). It changed none of 27 barriers by over 0.03 eV, and 1 more had a value in only one of the searches. Rearranged structures are only met by chance, and it met one over 0.1 eV below the usual search's lowest in none of those cases.", "In 4 random cases at steps, one more layer with a finer k-mesh and more vacuum changed barriers by a mean of 0.02 eV (4% of their mean size) and at most 0.05 eV, and adsorption energies by a mean of 0.01 eV (1% or less of their mean size) and at most 0.01 eV. It changed one case's Ehrlich–Schwoebel barriers by more, from +0.09 to -0.06 eV by a hop, and from -0.07 to -0.16 by exchange. Wider terraces weren't tried. "], "meanings": "An adsorption energy is from the clean slab and the free atom, and is negative where the atom binds. The terrace's hop runs along the step, between the first and second rows behind the edge's own. A barrier for descending counts from the lowest site at the brink, or from the terrace's if the brink has none. An Ehrlich–Schwoebel barrier is the descent's saddle less that of the terrace's hop. In an exchange the adatom takes the place of an atom of the edge, and pushes it out to the step's foot. Exchange on the terrace and along the foot isn't covered, though on some (100) faces it is the terrace's easier move.", "doubts": ["Some of these results are doubtful; see the notes after them."], "energies_eV": {"barrier for hopping on the terrace": {"r²SCAN+rVV10": 0.045, "PBEsol": 0.05, "RPBE": 0.038}, "barrier for hopping along the step's foot": {"r²SCAN+rVV10": 0.241, "PBEsol": 0.328, "RPBE": 0.263}, "barrier for descending by a hop": {"r²SCAN+rVV10": 0.632, "PBEsol": 0.765, "RPBE": 0.586}, "Ehrlich–Schwoebel barrier, by a hop": {"r²SCAN+rVV10": 0.632, "PBEsol": 0.743, "RPBE": 0.56}, "barrier for descending by exchange": {"r²SCAN+rVV10": 0.363, "PBEsol": 0.179, "RPBE": 0.228}, "Ehrlich–Schwoebel barrier, by exchange": {"r²SCAN+rVV10": 0.363, "PBEsol": 0.157, "RPBE": 0.202}, "energy at the step's foot, from the terrace": {"r²SCAN+rVV10": -0.782, "PBEsol": -1.007, "RPBE": -0.715}, "adsorption energy at the step's foot": {"r²SCAN+rVV10": -3.345, "PBEsol": -3.924, "RPBE": -2.756}, "adsorption energy in the rearranged structure": {"r²SCAN+rVV10": -3.535}}, "agreement_between_methods": ["The barrier for hopping along the step's foot spans 0.087 eV among these 3 methods, or 31% of their mean size.", "The adsorption energy at the step's foot spans 1.168 eV among these 3 methods, or 35% of their mean size.", "Of descent by a hop and descent by exchange, descent by exchange is lower in r²SCAN+rVV10, PBEsol and RPBE.", "They agree on the sign of each energy that more than one of them gives."], "rates_per_second": {"about": "At 25, 100, 250 and 400 °C, for crossing one copy of that saddle from the site that its barrier counts from, by transition-state theory with no tunnelling or recrossing. Every method takes r²SCAN+rVV10's prefactors, which treat the adatom alone, on a held slab, as a quantum harmonic oscillator. The prefactors haven't been checked against measurements, and an error of 0.1 eV in a barrier changes a rate 49-fold at 25 °C and 5.6-fold at 400 °C.", "hopping on the terrace": {"prefactor": "1.1e12, 1.1e12, 1.1e12, 1.1e12 (from vibrations of 1.1, 2.0 and 4.1 THz at the site, and 2.1 and 4.1 THz across the saddle)", "note": "The barrier is under 3 kT from 25 °C in r²SCAN+rVV10, PBEsol and RPBE. The motion is then no longer by separate hops, and the rate is only a scale.", "r²SCAN+rVV10": "1.9e11, 2.7e11, 4.0e11, 5.0e11", "PBEsol": "1.5e11, 2.3e11, 3.6e11, 4.5e11", "RPBE": "2.5e11, 3.3e11, 4.6e11, 5.6e11", "fastest_over_slowest": "1.6, 1.5, 1.3, 1.2"}, "hopping along the step's foot": {"prefactor": "2.5e12, 2.5e12, 2.5e12, 2.5e12 (from vibrations of 2.2, 3.4 and 4.0 THz at the site, and 3.0 and 4.2 THz across the saddle)", "r²SCAN+rVV10": "2.1e8, 1.4e9, 1.2e10, 3.9e10", "PBEsol": "7.1e6, 9.2e7, 1.7e9, 8.7e9", "RPBE": "8.9e7, 7.0e8, 7.2e9, 2.7e10", "fastest_over_slowest": "30, 15, 6.9, 4.5"}, "descending by a hop": {"prefactor": "1.4e12, 1.4e12, 1.4e12, 1.4e12 (from vibrations of 1.3, 2.0 and 4.2 THz at the site, and 2.0 and 3.8 THz across the saddle)", "r²SCAN+rVV10": "2.9e1, 4.1e3, 1.1e6, 2.6e7", "PBEsol": "1.6e-1, 6.5e1, 6.0e4, 2.6e6", "RPBE": "1.7e2, 1.7e4, 3.2e6, 5.7e7", "fastest_over_slowest": "1.1e3, 2.6e2, 53, 22"}, "descending by exchange": {"prefactor": "1.1e12, 1.1e12, 1.1e12, 1.1e12 (assumed to be that for hopping on the terrace, so these rates may be tenfold off or more)", "r²SCAN+rVV10": "7.9e5, 1.3e7, 3.4e8, 2.1e9", "PBEsol": "1.0e9, 4.1e9, 2.0e10, 4.9e10", "RPBE": "1.5e8, 9.0e8, 6.8e9, 2.1e10", "fastest_over_slowest": "1.3e3, 3.1e2, 59, 24"}}, "sites_and_saddles_in_r²SCAN+rVV10": {"terrace site": {"nearest_neighbours_A": "2 Cu at 2.54, 1 Cu at 2.69", "distance_beyond_the_edge's_row_A": -3.87, "height_over_the_edge's_row_A": 2.14, "most_displaced_atom_of_the_slab": "Cu, by 0.09 Å", "adatom's_Bader_charge_e": 0.41, "adatom's_Hirshfeld_moment_muB": 4.22, "cell's_moment_muB": 4.6, "change_in_the_work_function_eV": -0.67, "atoms_around_the_adatom_A": "Mo 0.00 0.00 0.00; Cu 1.31 -0.02 -2.18; Cu -1.31 -0.02 -2.18; Cu 0.00 -2.12 -1.65; Cu 0.00 2.07 -2.44; Cu -2.51 -2.11 -1.65; Cu 2.51 -2.11 -1.65; Cu -2.52 2.10 -2.51; Cu 2.53 2.10 -2.51"}, "saddle on the terrace": {"energy_over_the_terrace_site_eV": 0.045, "nearest_neighbours_A": "1 Cu at 2.52, 1 Cu at 2.54, 1 Cu at 2.80", "distance_beyond_the_edge's_row_A": -3.12, "height_over_the_edge's_row_A": 2.15, "most_displaced_atom_of_the_slab": "Cu, by 0.11 Å", "adatom's_Bader_charge_e": 0.41, "adatom's_Hirshfeld_moment_muB": 4.23, "cell's_moment_muB": 4.57, "change_in_the_work_function_eV": -0.69, "adatom's_rough_share_of_the_motion_along_the_path": 0.94, "atoms_around_the_adatom_A": "Mo 0.00 0.00 0.00; Cu 0.48 0.75 -2.36; Cu -0.84 -1.46 -1.89; Cu 1.68 -1.36 -1.77; Cu -2.02 0.70 -2.19; Cu 2.97 0.72 -2.24; Cu 0.45 -3.48 -1.46; Cu -0.80 2.83 -2.66; Cu -3.33 -1.40 -1.82; Cu 0.45 -1.13 -4.00"}, "site at the brink": {"energy_over_the_terrace_site_eV": 0.044, "nearest_neighbours_A": "2 Cu at 2.55, 1 Cu at 2.66", "distance_beyond_the_edge's_row_A": -1.63, "height_over_the_edge's_row_A": 2.14, "most_displaced_atom_of_the_slab": "Cu, by 0.08 Å", "adatom's_Bader_charge_e": 0.39, "adatom's_Hirshfeld_moment_muB": 4.23, "cell's_moment_muB": 4.49, "change_in_the_work_function_eV": -0.72, "atoms_around_the_adatom_A": "Mo 0.00 0.00 0.00; Cu -1.31 0.08 -2.18; Cu 1.31 0.08 -2.18; Cu 0.00 -2.01 -1.75; Cu 0.00 2.16 -2.49; Cu -2.50 -2.01 -1.74; Cu 2.50 -2.01 -1.74"}, "saddle of the descent by a hop": {"energy_over_the_terrace_site_eV": 0.677, "nearest_neighbours_A": "1 Cu at 2.53, 1 Cu at 2.54", "distance_beyond_the_edge's_row_A": 1.05, "height_over_the_edge's_row_A": 1.89, "most_displaced_atom_of_the_slab": "Cu, by 0.04 Å", "adatom's_Bader_charge_e": 0.34, "adatom's_Hirshfeld_moment_muB": 4.65, "cell's_moment_muB": 4.92, "change_in_the_work_function_eV": -0.66, "adatom's_rough_share_of_the_motion_along_the_path": 0.95, "atoms_around_the_adatom_A": "Mo 0.00 0.00 0.00; Cu 1.28 0.66 -2.08; Cu -1.29 0.66 -2.08; Cu 0.00 2.75 -2.36; Cu 1.26 -1.29 -3.62; Cu -1.26 -1.29 -3.62"}, "saddle of the descent by exchange": {"energy_over_the_terrace_site_eV": 0.408, "nearest_neighbours_A": "1 Cu at 2.47, 1 Cu at 2.53, 1 Cu at 2.57, 1 Cu at 2.82", "distance_beyond_the_edge's_row_A": -0.66, "height_over_the_edge's_row_A": 1.63, "most_displaced_atom_of_the_slab": "Cu, by 1.13 Å, with its neighbours 1 Cu at 2.24, 1 Cu at 2.39, 1 Mo at 2.47, 1 Cu at 2.59 Å", "adatom's_Bader_charge_e": 0.4, "adatom's_Hirshfeld_moment_muB": 3.72, "cell's_moment_muB": 4.12, "change_in_the_work_function_eV": -0.46, "adatom's_rough_share_of_the_motion_along_the_path": 0.25, "atoms_around_the_adatom_A": "Mo 0.00 0.00 0.00; Cu -0.47 -2.02 -1.35; Cu 1.22 1.21 -1.87; Cu -1.33 1.20 -1.84; Cu 2.28 -0.93 -1.38; Cu -2.56 -0.86 -1.34; Cu 1.17 -0.79 -3.50; Cu -1.28 -0.78 -3.48; Cu -0.05 3.26 -2.24"}, "site at the step's foot": {"energy_over_the_terrace_site_eV": -0.782, "nearest_neighbours_A": "1 Cu at 2.58, 2 Cu at 2.61, 2 Cu at 2.66", "distance_beyond_the_edge's_row_A": 2.37, "height_over_the_edge's_row_A": 0.17, "most_displaced_atom_of_the_slab": "Cu, by 0.05 Å", "adatom's_Bader_charge_e": 0.46, "adatom's_Hirshfeld_moment_muB": 3.64, "cell's_moment_muB": 4.08, "change_in_the_work_function_eV": -0.32, "atoms_around_the_adatom_A": "Mo 0.00 0.00 0.00; Cu 0.00 -1.81 -1.84; Cu 1.29 0.35 -2.24; Cu -1.29 0.35 -2.24; Cu -1.26 2.26 -0.59; Cu 1.26 2.26 -0.60; Cu 2.50 -1.77 -1.78; Cu -2.51 -1.77 -1.78; Cu 0.00 2.49 -2.70"}, "saddle along the step's foot": {"energy_over_the_terrace_site_eV": -0.541, "nearest_neighbours_A": "1 Cu at 2.49, 1 Cu at 2.62, 1 Cu at 2.68, 1 Cu at 2.69", "distance_beyond_the_edge's_row_A": 2.64, "height_over_the_edge's_row_A": 0.15, "most_displaced_atom_of_the_slab": "Cu, by 0.17 Å", "adatom's_Bader_charge_e": 0.46, "adatom's_Hirshfeld_moment_muB": 3.85, "cell's_moment_muB": 4.24, "change_in_the_work_function_eV": -0.35, "adatom's_rough_share_of_the_motion_along_the_path": 0.92, "atoms_around_the_adatom_A": "Mo 0.00 0.00 0.00; Cu 0.00 0.65 -2.41; Cu 0.00 2.53 -0.67; Cu 1.25 -1.52 -1.83; Cu -1.26 -1.52 -1.83; Cu 2.50 0.60 -2.20; Cu -2.51 0.60 -2.20; Cu 2.49 2.52 -0.63; Cu -2.49 2.52 -0.63; Cu 0.00 -3.62 -1.41; Cu 1.27 2.77 -2.75; Cu -1.27 2.77 -2.75"}, "rearranged structure": {"energy_over_the_terrace_site_eV": -0.972, "nearest_neighbours_A": "1 Cu at 2.58, 1 Cu at 2.59, 2 Cu at 2.61, 1 Cu at 2.62, 2 Cu at 2.63, 1 Cu at 2.66", "distance_beyond_the_edge's_row_A": 0.19, "height_over_the_edge's_row_A": 0.22, "most_displaced_atom_of_the_slab": "Cu, by 2.71 Å, with its neighbours 1 Cu at 2.35, 1 Cu at 2.43, 1 Cu at 2.48, 1 Cu at 2.49, 1 Mo at 2.58 Å", "adatom's_Bader_charge_e": 0.5, "adatom's_Hirshfeld_moment_muB": 2.72, "cell's_moment_muB": 3.15, "change_in_the_work_function_eV": -0.11, "atoms_around_the_adatom_A": "Mo 0.00 0.00 0.00; Cu -1.48 -2.11 0.15; Cu 2.57 0.17 -0.23; Cu -0.03 -1.83 -1.85; Cu -2.60 0.09 -0.19; Cu -1.29 2.21 -0.58; Cu 1.23 0.34 -2.30; Cu 1.25 2.25 -0.58; Cu -1.28 0.35 -2.31; Cu 2.47 -1.79 -1.78; Cu -2.61 -1.80 -1.89; Cu -0.03 2.50 -2.73"}}, "clean_surface": {"work_function_eV": {"r²SCAN+rVV10": 4.75, "PBEsol": 4.77, "RPBE": 4.43}}, "free_atom": {"moment_muB": {"r²SCAN+rVV10": 6.0, "PBEsol": 6.0, "RPBE": 6.0}}, "notes_on_the_results": {"doubts": ["The search met a structure in which the atom has gone beneath the surface, or displaced or reacted with its atoms, and which is 0.19 eV lower in r²SCAN+rVV10. So any barriers are those of a metastable adatom. In r²SCAN+rVV10 that structure is the exchange's end."]}, "run_times": ["r²SCAN+rVV10 relaxation of a bulk metal in the DFT code (1 atoms): 8 s on 8 vCPUs (AMD EPYC).", "r²SCAN+rVV10 relaxation of a clean slab (80 atoms): 405 s on 16 vCPUs (AMD EPYC).", "search for sites and paths on the learned potential PET-MAD-S v1.6.0 (81 atoms): 573 s on 8 vCPUs (AMD EPYC).", "r²SCAN+rVV10 single points that steer the search in the DFT code, 12 runs (81 atoms): 95 to 491 s each on 16 vCPUs (AMD EPYC, Intel Xeon).", "search for sites and paths on the learned potential PET-OMat-S v1.0.0, corrected to the DFT points so far, 4 runs (81 atoms): 103 to 394 s each on 8 vCPUs (AMD EPYC, Intel Xeon).", "r²SCAN+rVV10 points that settle a minimum, and its search for lower states, in the DFT code, 5 runs (81 atoms): 322 to 890 s each on 16 vCPUs (AMD EPYC, Intel Xeon).", "r²SCAN+rVV10 points that settle a saddle, and its search for lower states, in the DFT code, 4 runs (81 atoms): 501 to 1,027 s each on 16 vCPUs (AMD EPYC, Intel Xeon).", "r²SCAN+rVV10 single point of a clean slab, with the search for lower states, in the DFT code (80 atoms): 380 s on 16 vCPUs (AMD EPYC).", "r²SCAN+rVV10 states of a free atom in the DFT code (1 atoms): 25 s on 8 vCPUs (AMD EPYC).", "r²SCAN+rVV10 single points for the adatom's vibrations in the DFT code, 6 runs (81 atoms): 500 to 970 s each on 16 vCPUs (AMD EPYC, Intel Xeon).", "PBEsol relaxation of a bulk metal in the DFT code (1 atoms): 7 s on 8 vCPUs (AMD EPYC).", "PBEsol relaxation of a clean slab, 2 runs (80 atoms): 28 to 211 s each on 16 vCPUs (AMD EPYC).", "PBEsol single point of a clean slab, with the search for lower states, in the DFT code (80 atoms): 246 s on 16 vCPUs (AMD EPYC).", "PBEsol states of a free atom in the DFT code (1 atoms): 10 s on 8 vCPUs (AMD EPYC).", "PBEsol points that settle a minimum, and its search for lower states, in the DFT code, 3 runs (81 atoms): 323 to 484 s each on 16 vCPUs (AMD EPYC, Intel Xeon).", "PBEsol points that settle a saddle, and its search for lower states, in the DFT code, 4 runs (81 atoms): 333 to 739 s each on 16 vCPUs (AMD EPYC, Intel Xeon).", "RPBE relaxation of a bulk metal in the DFT code (1 atoms): 6 s on 8 vCPUs (AMD EPYC).", "RPBE relaxation of a clean slab, 2 runs (80 atoms): 34 to 251 s each on 16 vCPUs (AMD EPYC).", "RPBE single point of a clean slab, with the search for lower states, in the DFT code (80 atoms): 239 s on 16 vCPUs (AMD EPYC).", "RPBE states of a free atom in the DFT code (1 atoms): 9 s on 8 vCPUs (AMD EPYC).", "RPBE points that settle a minimum, and its search for lower states, in the DFT code, 3 runs (81 atoms): 291 to 596 s each on 16 vCPUs (AMD EPYC, Intel Xeon).", "RPBE points that settle a saddle, and its search for lower states, in the DFT code, 4 runs (81 atoms): 313 to 1,093 s each on 16 vCPUs (AMD EPYC, Intel Xeon)."]}